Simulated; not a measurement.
{"formula": "CsPb2Br5", "space_group": "I4/mcm", "property": "an insulator's optical gap, which is its quasiparticle gap less the exciton's binding", "method": {"name": "G₀W₀ with the Bethe–Salpeter equation, starting from the crystal as relaxed in r²SCAN+rVV10", "program": "dft", "as_run": ["Optical gap by G₀W₀ and the Bethe–Salpeter equation, in the DFT code, from r²SCAN's states on its structure from r²SCAN+rVV10. Spin–orbit coupling, phonons and the ions' screening are left out."], "by_quantity": ["optical gap: G₀W₀ and the Bethe–Salpeter equation, for the lowest exciton, which may be dark or indirect; estimated for the indirect exciton, with the direct one at 4.64 eV"], "in_general": "The lowest singlet exciton's binding energy is taken off G₀W₀'s gap from r²SCAN, which copper can make 1 eV too low. Spin–orbit coupling, phonons and the ions' screening are left out. The result missed 45 measured optical gaps above 3 eV by 0.4 eV on average, against HSE06's 0.8. It was 0.3 eV too high in d⁰ and f⁰ oxides under 5 eV, probably partly because our basis is incomplete, and averaged 0.3 too low above 5 eV. The DFT code calculates the quasiparticle levels and solves the equation. Our own scripts extrapolate both in k-points and basis, subtract the binding from the gap, and use the Wannier–Mott formula for an exciton that is too wide.", "caveats": ["No parameter was fitted to measurement, but r²SCAN is G₀W₀'s usual start here because it came nearest to measured gaps in tests, which may have included this crystal."]}, "notes": ["Optical gap by G₀W₀ and the Bethe–Salpeter equation, in the DFT code, from r²SCAN's states on its structure from r²SCAN+rVV10. Spin–orbit coupling, phonons and the ions' screening are left out."], "caution": "Some of these results are doubtful; see the notes after them.", "structure": {"cell": {"a": 8.452, "c": 14.983}, "sites": [["Cs", "4a", 0, 0, 0.25], ["Pb", "8h", 0.1653, 0.6653, 0], ["Br", "4c", 0, 0, 0], ["Br", "16l", 0.1527, 0.6527, 0.3691]], "relaxed_in": "r²SCAN+rVV10", "starting_structure": "a calculated one from the Materials Project"}, "values": {"optical_gap_by_G₀W₀_and_the_Bethe–Salpeter_equation_in_eV": "4.4 (estimated for the indirect exciton, with the direct one at 4.64 eV)", "energy_of_the_lowest_direct_exciton_by_G₀W₀_and_the_Bethe–Salpeter_equation_in_eV": 4.64, "excess_of_the_least_direct_gap_over_the_band_gap_by_G₀W₀_before_the_exciton_in_eV": 0.24, "binding_energy_of_the_exciton_that_the_optical_gap_counts_in_eV": 0.41, "band_gap_by_G₀W₀_before_the_exciton_in_eV": 4.81, "is_found_to_have_a_dark_or_weak_lowest_exciton_with_no_bright_line_within_0.4_eV_(counted_as_no_if_its_brightness_isn't_calculated)": false}, "notes_on_the_results": {"notes": ["Band gap by G₀W₀: 4.81 eV, indirect, from a point near k = (0.53, 0, 0.02) to the zone-boundary point k = (0, 0, 1). The least direct gap is 5.05 eV, at a point near k = (0.09, 0.09, 0.93). Here k is in the reciprocal axes of the conventional cell.", "On r²SCAN's bands, all moved by one shift, the equation binds the lowest singlet exciton by 0.45 eV below the least direct gap, with an electronic permittivity of 3.98 in the random-phase approximation, after numerical corrections to the 0.56 and 0.49 eV that meshes of 16 and 32 k-points give. On G₀W₀'s own levels, by a run on a coarse mesh, that becomes 0.41 eV.", "Whether the lowest singlet is bright is not settled, since a finer mesh or more bands may change the order of the lowest levels.", "Optical gap: 4.40 eV, with a numerical error of about 0.10 eV. That is an estimate of the indirect exciton's energy. Only the direct exciton is calculated, which lies at 4.64 eV, and the indirect one is taken to be bound as strongly. A compact exciton gains less from an indirect gap, so the real edge may lie somewhat higher. Light makes an indirect exciton only with a phonon, so absorption begins weakly.", "Spin–orbit coupling narrows r²SCAN's gap by 0.60 eV, which isn't included."], "on_the_method": {"caveats": ["Optical gap: 4.40 eV, with a numerical error of about 0.10 eV. That is an estimate of the indirect exciton's energy."], "uncertainty_of_the_calculation": {"optical gap": "0.1 eV"}}}, "run_times": {"this_calculation": ["G₀W₀@r²SCAN quasiparticle energies with their ground state, 3 runs (16 atoms): from 15 s (1 k-point, 1,287 bands, 100 eV screening cutoff) to 56 s (1 k-point, 1,446 bands, 105 eV screening cutoff) on 4 vCPUs (AMD EPYC), summing to 1.9 min.", "G₀W₀@r²SCAN quasiparticle energies with their ground state, 2 runs (16 atoms): 28 s (16 k-points, 1,287 bands, 100 eV screening cutoff) and 81 s (1 k-point, 2,714 bands, 165 eV screening cutoff) on 16 vCPUs (AMD EPYC).", "G₀W₀@r²SCAN quasiparticle energies with their ground state (16 atoms, 1 k-point, 5,233 bands, 260 eV screening cutoff): 89 s on 60 vCPUs (AMD EPYC).", "r²SCAN+rVV10 single point with band energies (16 atoms, 16 k-points, bands at 2 k-points): 7 s on 4 vCPUs (AMD EPYC).", "r²SCAN single point, 2 runs (16 atoms): 6 s (16 k-points) and 13 s (75 k-points) on 4 vCPUs (AMD EPYC).", "r²SCAN single point with band energies, 5 runs (16 atoms): from 6 s (16 k-points, bands at 38 k-points) to 30 s (16 k-points, bands at 35 k-points) on 16 vCPUs, summing to 80 s.", "r²SCAN single point with band energies, 3 runs (16 atoms): from 6 s (16 k-points, bands at 4 k-points) to 11 s (75 k-points, bands at 1 k-point) on 4 vCPUs (AMD EPYC), summing to 26 s.", "r²SCAN DFPT permittivity and Born charges with their ground state (16 atoms, 3×3×3 k-mesh, 6×6×6 k-mesh for the field's response in a reduced basis): 2.9 min on 16 vCPUs (AMD EPYC).", "BSE@r²SCAN singlet and triplet excitons with their ground state and RPA screening, 3 runs (16 atoms, 26 valence and 12 conduction bands, 430 empty bands in the screening, 50 eV screening cutoff): from 53 s (16 k-points) to 1.8 min (32 k-points) on 16 vCPUs (Intel Xeon), summing to 3.8 min.", "BSE@r²SCAN singlet and triplet excitons with their ground state and RPA screening (16 atoms, 16 k-points, 40 valence and 47 conduction bands, 1,402 empty bands in the screening, 110 eV screening cutoff): 2.3 min on 32 vCPUs (AMD EPYC).", "BSE@G₀W₀@r²SCAN singlet exciton with its quasiparticle energies and ground state (16 atoms, 16 k-points, 26 valence and 12 conduction bands, 1,215 empty bands in the screening, 100 eV screening cutoff): 7.0 min on 16 vCPUs (AMD EPYC).", "r²SCAN+SOC single point with band energies (16 atoms, 16 k-points, with a search for the band edges over many further k-points): 52 s on 16 vCPUs (Intel Xeon).", "Together these used 7.6 vCPU-hours."]}}